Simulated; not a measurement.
{"formula": "Zr2WMn3", "space_group": "R-3m", "property": "optical response and colour of a metal", "method": {"name": "r²SCAN", "program": "dft", "known_error": "In our tests on 21 metals, its reflectance near 633 nm missed the measured one by 4 percentage points in the median, but by 19 to 28 in copper, TiN and AuAl₂, and in an earlier test by 38 in VN."}, "notes": ["The spectrum is that of independent particles, without local fields or spin–orbit coupling. The free electrons' damping isn't calculated, but taken as 0.1 eV. The transitions between bands are smeared by 0.1 eV, and their lifetimes, which would smooth peaks and dips, are left out.", "A reflectance is a flat surface's at normal incidence, and the colour is that of its mirror reflection in daylight. They and ε are means over polarisations. The film is free-standing and has that mean ε, and the sunlight is AM1.5G. The sphere is far smaller than the wavelength, and a value for a range is a mean over photon energy.", "These are the figures of the magnetic order that is given, and can change much with that order. The plasma energy and colour can be far off if the moments are false.", "The lowest plasmon is taken as the first energy at which ε₁ rises through zero with an ε₂ under 2, or under 5 if that zero is sharp. The strongest peak of energy loss can lie far higher. Over 8 eV ε₁ often grazes zero, so the plasmon can be many eV wide, and another zero could have counted. Its energy hasn't been tested against measurement.", "The remaining notes are on the crystal's structure and ground state.", "r²SCAN can give a metal moments that are too large, or that the real one lacks, and can choose the wrong order."], "structure": {"cell": {"a": 5.245, "c": 12.122}, "sites": [["Zr", "6c", 0, 0, 0.3752], ["W", "3a", 0, 0, 0], ["Mn", "9d", 0.5, 0, 0.5]], "relaxed_in": "r²SCAN", "starting_structure": "a calculated one from the Alexandria database"}, "values": {"unscreened_plasma_energy_of_free_electrons_eV": 3.55, "least_unscreened_plasma_energy_over_polarisations_eV": 3.19, "polarisation_of_plasmon_and_onset": "along c", "lowest_plasmon_eV": 9.99, "interband_onset_eV": null, "reflectance_percent": {"450 nm": 57, "550 nm": 57, "633 nm": 58, "650 nm": 58}, "permittivity_at_633_nm": {"ε1": 3.8, "ε2": 29}, "interband_ε2": {"0.5 eV": 47, "0.75 eV": 38, "1 eV": 31, "1.25 eV": 32, "1.5 eV": 37, "2 eV": 28, "3 eV": 19, "5 eV": 12}, "colour_CIELAB": {"L*": 80, "a*": 1, "b*": -1, "C*": 1}, "sunlight_absorbed_by_an_opaque_piece_percent": 42, "daylight_through_a_10_nm_film_percent": 16, "width_of_hyperbolic_range_eV": 0.0, "absorption_of_a_small_sphere_in_water_um2_per_um3": {"400 to 700 nm": 11, "700 to 1350 nm": 3.5}, "mean_interband_ε2_from_800_to_2500_nm": 35}, "ground_state": {"method": "r²SCAN", "program": "dft", "energy_above_hull_meV_per_atom": 84, "magnetic_order": "ferrimagnetic"}, "notes_on_the_results": {"notes": ["The free electrons' plasma energy is 3.55 eV (3.2 across c and 4.2 along c). The plasmon is given for light polarised along c, where the crystal conducts best. That polarisation's ε₁ first rises through zero at 0.88 eV, but with an ε₂ of 34 that is too damped to count as a plasmon. The lowest zero that is sharp, or has little loss, is the plasmon at 9.99 eV.", "For light polarised along c, the ε₂ of the transitions between bands is already over 1 at 0.3 eV, the lowest energy that is looked at, so no onset is given. A clear window, in which it stays under 1 just above the plasmon, is looked for only where the plasmon lies under 5 eV.", "The absorption of a small sphere of it in water has no strong, clear peak between 0.5 and 5 eV, but rises to 46 μm² per μm³ by 5 eV. The sphere's plasmon needs ε₁ near −3.5 and a small ε₂.", "From 0.55 eV to 0.88 eV, ε₁ is negative for one polarisation and positive for another, and that is the widest of several such stretches. But to count as hyperbolic it has to be larger in size than ε₂ in both, and no such range is 0.05 eV wide. Within that stretch it comes nearest at 0.68 eV, where ε is 11 + 42i across c and −11 + 43i along c."]}, "run_times": {"this_property": ["r²SCAN single point with independent-particle optics (6 atoms, 1,024 k-points, 105 bands, k·p interpolation between the k-points, spin-polarised): 2.0 min on 4 vCPUs (AMD EPYC)."]}}